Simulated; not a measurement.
{"formula": "As2Se3", "space_group": "P-1", "property": "refractive index and optical absorption", "method": {"name": "r²SCAN+rVV10 by independent particles, moved to HSE06's gap, without excitons, local fields, phonons or spin–orbit coupling", "program": "dft", "known_error": "In our tests on 54 crystals with direct gaps over 1.2 eV, it missed the refractive index measured below the gap by 3% on average, while Abbe numbers were about a quarter too high, and absorption near the edge was often only half the measured."}, "notes": ["Local fields would lower the index and the absorption most for light polarised perpendicular to its layers. In our tests on four layered semiconductors, that index less the one within the layers was 0.2 to 0.6 too high, so a large birefringence may be half the real one, and a small one many times too small or of the wrong sign.", "The onsets share the error of HSE06's gap. In our tests on 150 semiconductors to which it gave 1 to 4 eV, HSE06 missed the measured gap by 0.3 eV on average, and was up to about 1 eV too narrow in ionic ones.", "Coordinates of k are in the reciprocal axes of the conventional cell.", "The remaining notes are on the crystal's structure and ground state.", "The gap in r²SCAN+rVV10 is typically 20 to 30% too narrow, by our tests."], "structure": {"cell": {"a": 6.063, "b": 9.103, "c": 10.547, "alpha": 102.12, "beta": 102.63, "gamma": 89.73}, "sites": [["As", "2i", 0.0573, 0.1292, 0.1643], ["As", "2i", 0.1786, 0.8173, 0.3373], ["As", "2i", 0.3925, 0.6878, 0.6667], ["As", "2i", 0.3942, 0.3701, 0.8275], ["Se", "2i", 0.0545, 0.2848, 0.8804], ["Se", "2i", 0.0854, 0.0779, 0.3829], ["Se", "2i", 0.2316, 0.3792, 0.2438], ["Se", "2i", 0.2604, 0.4275, 0.6104], ["Se", "2i", 0.3219, 0.7824, 0.8853], ["Se", "2i", 0.4955, 0.881, 0.2551]], "relaxed_in": "r²SCAN+rVV10", "starting_structure": "a guess, made by putting other elements into another crystal's structure, and relaxing or resizing it with learned potentials"}, "values": {"refractive_index_at_long_wavelengths": 2.84, "electronic_permittivity": 8.04, "refractive_index_at_589_nm": 3.23, "refractive_index_at_589_nm_by_polarisation": {"at 37° from c": 3.11, "at 27° from b": 3.25, "at 25° from a": 3.33}, "birefringence_at_long_wavelengths": 0.154, "birefringence_at_589_nm": 0.216, "abbe_number": null, "onset_of_direct_absorption_at_1_per_μm_eV": 2.28, "onset_above_band_gap_eV": 0.38, "onset_of_direct_absorption_at_10_per_μm_eV": 2.64, "direct_absorption_at_589_nm_per_μm": 0, "efficiency_of_an_ideal_solar_cell_0.5_μm_thick_by_direct_absorption_percent": 13.7}, "measured": ["Measured on As2Se3 (phase not stated): electronic permittivity 10.5 (along a, 300 K).", "Measured on As2Se3 (phase not stated): electronic permittivity 8.8 (along c, 300 K).", "Measured on As2Se3 (amorphous): refractive index 2.9 (at 1060 nm, 298 K).", "Measured on As2Se3 (amorphous): refractive index 2.796 (at 4000 nm).", "Measured on As2Se3 (amorphous): refractive index 2.7775 (at 10000 nm, 298 K)."], "ground_state": {"method": "r²SCAN+rVV10", "program": "dft", "energy_above_hull_meV_per_atom": 21, "magnetic_order": "none"}, "notes_on_the_results": {"notes": ["Every transition is moved up by 0.51 eV, which makes the least direct gap 2.21 eV, as in HSE06. The band gap in HSE06 is 1.90 eV, and without phonons nothing is absorbed between the two.", "The transition across r²SCAN+rVV10's least direct gap, at a point near k = (0.2, −0.17, 0), is weak: its Kane energy 2|p|²/m is 0.12 eV, as a mean over polarisations. The first transition at that point whose mean Kane energy is 1 eV or more lies 1.10 eV higher.", "Some polarisation reaches 1 per μm at 2.24 eV, and at 2.39 eV all of them do, a spread of 0.15 eV. The first polarisation lies at 45° from a and the last at 42° from b, 71° apart.", "Up to 9 eV, the mean ε₂, smoothed, has a peak of 11 at 4.7 eV.", "The mean index rises by 0.5000 from 656 to 486 nm, for an Abbe number of 4.5, which doesn't count, since the crystal absorbs at or near those wavelengths.", "Sunlight (AM1.5G) offers 16.9 mA/cm² above the band gap of 1.90 eV, of which a film 500 nm thick on a mirror, with no reflection at its front, absorbs 9.4 by direct transitions. With only the radiative loss of a perfect absorber with that gap, a film's efficiency would be 13.7%. With so indirect a gap a real film also absorbs with a phonon's help, as silicon does, and could be far more efficient.", "The remaining notes are on the crystal's structure and ground state.", "The crystal lies 21 meV per atom above another structure of this formula, a measured one (COD 9011471) in space group P2_1/c."]}, "run_times": {"this_property": ["HSE06 single point with band energies (20 atoms, 30 k-points, bands at 9 k-points): 63 s on 32 vCPUs (AMD EPYC).", "r²SCAN+rVV10 single point with independent-particle optics, 2 runs (20 atoms, 36 k-points): 36 s (1 k-point for the optics, 37 empty bands) and 11 min (99 empty bands) on 16 vCPUs (AMD EPYC).", "Together these used 3.7 vCPU-hours."]}}